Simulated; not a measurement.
{"formula": "NpSe2BrCl", "space_group": "P-1", "property": "refractive index and optical absorption", "method": {"name": "r²SCAN+rVV10 by independent particles, moved to HSE06's gap, without excitons, local fields, phonons or spin–orbit coupling", "program": "dft", "known_error": "We have no test on magnets, and in our tests on 54 other crystals with direct gaps over 1.2 eV, it missed the refractive index measured below the gap by 3% on average."}, "notes": ["In a magnet one shift for all transitions is crude, and those within an ion's own shell, which colour many such crystals, are missing. Local fields would lower the index and the absorption most for light polarised perpendicular to its layers. In our tests on four layered semiconductors, that index less the one within the layers was 0.2 to 0.6 too high, so a large birefringence may be half the real one, and a small one many times too small or of the wrong sign. With Np, spin–orbit coupling could lower the edge by anything from almost nothing to about 1.2 eV, and no value from this spectrum is corrected for that. If p, d or f levels of Np form a band edge, spin–orbit coupling mixes them, which can brighten a weak or forbidden transition, though not one that parity forbids, and can shrink the spread between polarisations. r²SCAN+rVV10 misplaces the f levels of Np, so the transitions from or to them are unreliable.", "Spin–orbit coupling, which is left out, splits a partly filled f shell, and may change the gap and this spectrum markedly.", "The onsets share the error of HSE06's gap. We have no test on such magnets, and in our tests on four magnetic dioxides of actinides HSE06 missed the measured gap by 0.3 eV on average.", "The remaining notes are on the crystal's structure and ground state.", "A partly filled 5f shell has several states in r²SCAN, and a calculation can end in one that is up to 0.1 eV per atom above the lowest, with another gap and another ranking of the magnetic orders.", "The ground state's moments on neptunium are the spins alone, without the orbital moments that spin–orbit coupling brings. The real moments on neptunium, and their order, may be quite different, or they may vanish.", "r²SCAN puts the filled 5f levels of neptunium too high and the empty ones too low, so the real gap may be much wider than r²SCAN's, as it was by 1.5 to 2 eV in our tests of three dioxides.", "r²SCAN+rVV10 can choose the wrong magnetic order, or give one to a crystal that really has none."], "caution": "Some of these results are doubtful; see the notes after them.", "values": {"refractive_index_at_long_wavelengths": 2.4, "electronic_permittivity": 5.76, "refractive_index_at_589_nm": 2.29, "refractive_index_at_589_nm_by_polarisation": {"at 30° from b": 1.92, "at 15° from c": 2.33, "at 26° from a": 2.59}, "birefringence_at_long_wavelengths": 0.184, "birefringence_at_589_nm": 0.67, "abbe_number": null, "onset_of_direct_absorption_at_1_per_μm_eV": 1.64, "onset_above_band_gap_eV": 0.03, "onset_of_direct_absorption_at_10_per_μm_eV": 1.73, "direct_absorption_at_589_nm_per_μm": 5.5, "efficiency_of_an_ideal_solar_cell_0.5_μm_thick_by_direct_absorption_percent": 29.2}, "structure": {"cell": {"a": 6.892, "b": 7.5, "c": 7.211, "alpha": 66, "beta": 70.07, "gamma": 63.32}, "sites": [["Np", "2i", 0.1415, 0.2034, 0.5005], ["Se", "2i", 0.0648, 0.599, 0.1692], ["Se", "2i", 0.26, 0.4548, 0.6336], ["Br", "2i", 0.4168, 0.8343, 0.7625], ["Cl", "2i", 0.1674, 0.9825, 0.2665]], "relaxed_in": "r²SCAN+rVV10", "starting_structure": "a calculated one from the Open Quantum Materials Database"}, "ground_state": {"method": "r²SCAN+rVV10", "program": "dft", "energy_above_hull_meV_per_atom": 64, "magnetic_order": "antiferromagnetic"}, "notes_on_the_results": {"notes": ["Every transition is moved up by 0.76 eV, which makes the least direct gap 1.63 eV, as in HSE06. That is also its band gap, to within 0.02 eV.", "The transition across r²SCAN+rVV10's least direct gap is weak: its Kane energy 2|p|²/m is 0.02 eV, as a mean over polarisations. No transition at that point up to 3.0 eV higher has a mean Kane energy of 1 eV.", "Some polarisation reaches 1 per μm at 1.63 eV, and at 1.76 eV all of them do, a spread of 0.13 eV. The first polarisation lies nearly perpendicular to the ab plane and the last at 4° from a, 81° apart.", "Up to 9 eV, the mean ε₂, smoothed by 0.1 eV, has 5 peaks, of which the lowest in energy and the most prominent are 3.7 at 1.8 eV, 4.0 at 3.0 eV, 2.5 at 4.2 eV and 5.9 at 6.8 eV.", "Light of 589 nm lies above the direct gap, so the index there is the real part of a complex one, which we haven't tested and which can change fast with the wavelength. The mean index rises by 0.2951 from 656 to 486 nm, for an Abbe number of 4.4, which doesn't count, since the crystal absorbs at or near those wavelengths.", "Sunlight (AM1.5G) offers 25.2 mA/cm² above the band gap of 1.61 eV, of which a film 500 nm thick on a mirror, with no reflection at its front, absorbs 24.3. With only the radiative loss of a perfect absorber with that gap, a film's efficiency would be 29.2%."]}, "run_times": {"this_property": ["HSE06 single point with band energies, with its SCF unconverged (20 atoms, 12 k-points, bands at 6 k-points, spin-polarised): 4.1 min on 16 vCPUs (Intel Xeon).", "HSE06 single point with band energies, 2 runs (20 atoms, 12 k-points, bands at 6 k-points, spin-polarised): 53 to 83 min each on 16 vCPUs (Intel Xeon).", "PBEsol+U single point, 2 runs (20 atoms, 6 k-points, spin-polarised): 66 s to 8.6 min each on 4 vCPUs (Intel Xeon).", "PBEsol+U search for the lowest filling of the orbitals (20 atoms, 6 k-points, spin-polarised, light settings): 3.5 min on 4 vCPUs (Intel Xeon).", "r²SCAN+rVV10 single point with independent-particle optics, with its SCF unconverged (20 atoms, 72 k-points, 153 empty bands, spin-polarised): 8.8 min on 16 vCPUs (Intel Xeon).", "r²SCAN+rVV10 single point with independent-particle optics (20 atoms, 72 k-points, 153 empty bands, k·p interpolation between the k-points, spin-polarised): 42 min on 32 vCPUs (Intel Xeon).", "r²SCAN+rVV10 single point with independent-particle optics (20 atoms, 72 k-points, 1 k-point for the optics, 80 empty bands, spin-polarised): 28 min on 16 vCPUs (Intel Xeon).", "Together these used 71 vCPU-hours."]}}